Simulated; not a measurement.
{"material": "bilayer BiSbTe₃", "family": "van der Waals bilayers", "design": {"layer": "BiSbTe3"}, "joint": "bilayer BiSbTe₃", "method": "Two layers in vacuum, at 0 K, with their atoms and lattice relaxed in r²SCAN+rVV10 (PAW, 500 eV, and 700 eV for the lattice). They are also pressed up to 1.2 Å closer and relaxed again, and the lower minimum is kept. Stiffnesses are those between the layers' centres of mass, with each plane of atoms free to move as a whole, and that for shear is the mean of two directions. The parted layers keep the joint's lattice. Where a crystal has two unlike gaps that alternate, only one is calculated. Band gaps are found on a k-mesh, where any spin–orbit shift is r²SCAN's, and any shift to HSE06 is interpolated from a mesh that may be coarser. Energies and forces have no spin–orbit coupling or dipole correction. No other stacking, magnetic order or charge-density wave is sought.", "check_against_measurements": {"summary": "Against the shear modes of few-layer graphene, hBN and 18 stacks of chalcogenides, measured by Raman scattering or pump and probe, the mean shear stiffness was 38% off in a change between two of them, and it met the check's bar only without Bi₂Te₃ (Zhao et al., 2014), which had been set aside beforehand. It was too low in every case, and by 26 to 62% in the tellurides, among them MnBi₂Te₄ (Bartram et al., 2022), the only magnet or ternary, and one crystal's softer direction was threefold off (Froehlicher et al., 2017). Against breathing modes the normal stiffness was too low in 17 of 20 crystals, and most of its error is from Bi₂Te₃ and MnBi₂Te₄, whose measurements others contradict. The gap was 0.15 Å wider on average than 26 bulk crystals' (Crystallography Open Database), or 0.08 Å without the four whose outermost atoms are pnictogens. The work of separation missed its bar, and at 0.19 J/m² off in a change did no better than predicting none.", "properties": {"shear stiffness": {"bar": "met", "least_change_taken_as_resolved": "40%"}, "normal stiffness": {"bar": "missed, with an error in a change of 76% on all 20 crystals, against a bar of 28%, and 104% for predicting no change", "least_change_taken_as_resolved": "80%"}, "gap between the layers": {"bar": "missed, with an error in a change of 0.33 Å, against a bar of 0.15, and 0.64 for predicting no change", "least_change_taken_as_resolved": "0.35 Å"}}, "failed": {"work of separation": "an error in a change of 0.19 J/m², against a bar of 0.10 and 0.19 for predicting no change"}}, "start": "The layers began as they lie in a library's structure of the crystal, which a learned potential had relaxed. The library doesn't list that structure as measured. Their gap began at 3.30 Å. Once relaxed, they were pressed 1.2 Å closer and relaxed again, which led to the same energy, within 0.002 J/m².", "spins": "The calculation has no spin polarisation.", "k_mesh": [14, 14], "values": {"normal_stiffness_GPa_per_nm": 34.0, "breathing_mode_per_cm": 16.1, "breathing_mode_share_of_rigid_motion": 0.99, "shear_stiffness_GPa_per_nm": 17.2, "shear_modes_per_cm": [11.5, 11.5], "gap_between_outermost_nuclei_angstrom": 2.991, "nearest_atoms": "Te–Te", "nearest_distance_angstrom": 3.9, "work_of_separation_J_per_m2": 0.31, "rigid_pull_angstrom_and_J_per_m2": [[-0.3585, 0.0316], [-0.1785, 0.0069], [0.0015, 0.0], [0.1815, 0.0054], [0.3615, 0.019], [0.5415, 0.0377], [0.7215, 0.059], [0.9015, 0.0813], [1.0815, 0.1033]], "one_layer_as_it_lies_in_the_joint": {"method": "HSE06 plus r²SCAN's spin–orbit shift", "band_gap_eV": 0.54}, "bilayer": {"method": "HSE06 plus r²SCAN's spin–orbit shift; so small a gap may close between the mesh's points", "band_gap_eV": 0.23}}, "structure_before_relaxing": {"lattice_angstrom": [[4.4128, 0.0, 0.0], [-2.2064, 3.8216, 0.0], [0.0, 0.0, 32.4]], "symbols": ["Sb", "Te", "Te", "Bi", "Te", "Sb", "Te", "Te", "Bi", "Te"], "positions_angstrom": [[0.0, 0.0, 12.899], [2.206, 1.274, 10.965], [0.0, 2.548, 14.55], [0.0, 2.548, 8.904], [0.0, 0.0, 7.168], [2.206, 1.274, 23.58], [0.0, 2.548, 21.647], [0.0, 0.0, 25.232], [0.0, 0.0, 19.586], [2.206, 1.274, 17.85]], "layer": [0, 0, 0, 0, 0, 1, 1, 1, 1, 1]}, "structure": {"lattice_angstrom": [[4.3276, 0.0, 0.0], [-2.1638, 3.7478, 0.0], [0.0, 0.0, 32.4]], "symbols": ["Sb", "Te", "Te", "Bi", "Te", "Sb", "Te", "Te", "Bi", "Te"], "positions_angstrom": [[0.0, 0.0, 13.036], [2.164, 1.249, 11.075], [0.0, 2.499, 14.705], [0.0, 2.499, 8.996], [0.0, 0.0, 7.254], [2.164, 1.249, 23.487], [0.0, 2.499, 21.525], [0.0, 0.0, 25.145], [0.0, 0.0, 19.45], [2.164, 1.249, 17.696]], "layer": [0, 0, 0, 0, 0, 1, 1, 1, 1, 1]}, "run_times": ["r²SCAN+rVV10 relaxation of the lattice in the DFT code, 2 runs (10 atoms): 148 to 247 s each on 16 vCPUs (Intel Xeon).", "r²SCAN+rVV10 relaxation (10 atoms): 15 s on 16 vCPUs (AMD EPYC).", "r²SCAN+rVV10 relaxation, 2 runs (5 atoms): 82 s each on 4 vCPUs (Intel Xeon).", "r²SCAN+rVV10 single points, 6 runs (10 atoms): 147 to 566 s each on 16 vCPUs (AMD EPYC, Intel Xeon).", "r²SCAN+rVV10 band edges, 4 runs (5 to 10 atoms): 6 to 25 s each on 16 vCPUs (Intel Xeon).", "r²SCAN spin–orbit band edges, 2 runs (5 to 10 atoms): 29 to 70 s each on 16 vCPUs (AMD EPYC, Intel Xeon).", "HSE06 band edges, 2 runs (5 to 10 atoms): 33 to 110 s each on 16 vCPUs (Intel Xeon)."]}